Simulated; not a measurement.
{"formula": "Rb2CoFeSe4", "space_group": "Fddd", "property": "magnetic ground state among collinear orders", "method": {"name": "r²SCAN+rVV10", "program": "dft", "known_error": "On metals of V to Ni other than oxides and halides in our tests, it told rightly whether a magnet has a net moment or is an antiferromagnet in 82 of 96, made strong magnets' net moments 14% too large on average, and gave moments to 13 of 22 that have no magnetic order. Its competing phases and elements may have used any of our builds. Put on one zero, their energies agreed within 0.13 meV per atom in nine of ten, but about one magnetic run in fifty ended in another state."}, "notes": ["The moments are spins alone, and a site's is that within a sphere whose radius is about 0.4 of its atom's shortest bond.", "The polarisation is averaged over about 0.1 eV.", "Without a U, r²SCAN+rVV10 can turn an insulating sulfide or selenide with moments into a metal, as r²SCAN did GaV₄S₈ in our tests, though most such metals had no gap in HSE06 either.", "r²SCAN+rVV10 can give a metal moments that are too large, or that the real one lacks, and can choose the wrong order."], "caution": "Some of these results are doubtful; see the notes after them.", "values": {"magnetic_order": "ferrimagnetic", "kind_of_order_is_decided_in_this_method": false, "net_moment_μB_per_formula_unit": 1.0, "magnetisation_T": 0.051, "site_moments_μB": {"Co": -2.16, "Fe": 3.25}, "spin_polarisation_at_fermi_level_percent": 100, "whole_band_gap_of_the_insulating_spin_eV": 1.34, "list_of_orders": [{"order": "the ground state's order (spins opposed in all of the Co–Fe pairs at 2.83 Å, all at 6.74 Å and none of the Co–Co pairs at 6.98 Å)", "energy_meV_per_magnetic_atom": -221}, {"order": "spins opposed in all of the Co–Fe pairs at 2.83 Å, all at 6.74 Å and half of the Co–Co pairs at 6.98 Å", "energy_meV_per_magnetic_atom": -217}, {"order": "spins opposed in all of the Co–Fe pairs at 2.83 Å, all at 6.74 Å and all of the Co–Co pairs at 6.98 Å", "energy_meV_per_magnetic_atom": -210}, {"order": "parallel spins", "energy_meV_per_magnetic_atom": 0}]}, "structure": {"origin_choice": 2, "cell": {"a": 5.652, "b": 13.477, "c": 23.811}, "sites": [["Rb", "16g", 0.125, 0.125, 0.4454], ["Co", "8a", 0.125, 0.125, 0.125], ["Fe", "8b", 0.125, 0.125, 0.625], ["Se", "32h", 0.1241, 0.277, 0.3198]], "relaxed_in": "r²SCAN+rVV10", "starting_structure": "a calculated one from the Alexandria database"}, "ground_state": {"method": "r²SCAN+rVV10", "program": "dft", "energy_above_hull_meV_per_atom": 19}, "notes_on_the_results": {"notes": ["By their coarse meshes of k-points, the list's energies can be several meV off.", "The magnetic order is undecided, since the lowest states are too close to rank with confidence. One of them has opposed spins and no net moment, and the values are for another. Spins are opposed in all of the Co–Fe pairs at 2.83 Å.", "This is the lowest state found from 23 collinear starts. The list's distances and energies, per Co or Fe atom, are from rougher runs with fewer k-points, on one structure close to the final one. With the two compared states relaxed and with the full k-points, this state lies 201 meV per Co or Fe atom below parallel spins. The list leaves out further states, from −196 up.", "It is a half-metal, with its gap in the minority spin."]}}